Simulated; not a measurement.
{"material": "amorphous SiO₂/largely crystalline HfO₂ with an oxide layer of 75% Yb and 25% Sr", "family": "dipole layers between amorphous silica and largely crystalline hafnia", "design": {"dopant": "Yb", "codopant": "Sr", "share": 25}, "added_cations_1e14_per_cm2": {"Sr": 1.81, "Yb": 5.44}, "method": "Learned potentials made this structure. NEP89 quenched the two films, and PET-MAD relaxed them, and then, with every mass set to 25 u, melted the middle of the stack at 5000 K, held it at 3200 K for 4.5 ps, cooled it to 1400 K in 9 ps and then to 100 K, and relaxed it. r²SCAN in VASP at 420 eV (PAW, Γ point, dipole correction) then relaxed it for up to 12 steps, towards 0.12 eV/Å. Atoms tagged 0 stayed where the potentials put them, and those tagged 2 moved as one body. A threshold shift is the vacuum step of a blank, which is the same stack with a layer of HfO₂, less this stack's. The learned potential is poor for open 4f shells, so it melted Lu in place of Yb, and only the DFT relaxation tells the two apart. There Yb is trivalent, with its 4f electrons held in the core, so their levels are left out of the gap. Our DFT code has no PAW file of Eu, Gd or Yb with 4f in the core, so VASP calculated these cells. The undoped ones are our DFT code's.", "check_against_measurements": "This method missed its check: for six elements, differences between mean shifts were 0.32 V off, where 0.25 was allowed and predicting no change gives 0.44. That supports a large change's direction, and not its size. The other quantities are unchecked. Measured with Sr alone, in other stacks: the most negative of five caps of unknown dose (Kirsch et al., Applied Physics Letters, 2008), whose shifts were 0.25 to 0.6 V in size (Sivasubramani et al., VLSI Symposium 2007). No measured shift was compared for Yb.", "limits": "There is no silicon channel, gate metal or fixed charge, and the layer was put at the interface by hand. The potentials have no explicit long-range electrostatics. PET-MAD's energies favour large dipoles more than r²SCAN's do, so it probably exaggerates differences between layers. The slab's free faces can set its gap. The melt's height is fixed by an assumed volume for each oxide, which the added thickness mostly repeats.", "note": "This is one small glass. Its step scatters from glass to glass by 0.6 to 1.2 V, depending on the layer, so only the mean of many is a prediction. A state's shares are of its weight inside VASP's PAW spheres, and another division would give other shares.", "zero_of_the_shifts": "The blank only adds HfO₂ to HfO₂, which should shift nothing, yet its vacuum step lies 0.26 ± 0.05 V from that of the stack with no layer, for an unknown cause. So the zero of these shifts is unsure by about that much, and those from the blank were mostly more negative than the measured ones.", "threshold_shift_of_all_cells_V": {"mean": -0.468, "standard_error": 0.078, "cells": 127, "mean_from_the_stack_with_no_layer": -0.205}, "r2SCAN": {"vacuum_step_hafnia_less_silica_eV": -0.151, "slab_gap_eV": 3.408, "highest_filled_state_shares": {"O": 0.87, "Si": 0.0, "Hf": 0.01, "Yb": 0.11, "Sr": 0.01}, "lowest_empty_state_shares": {"O": 0.48, "Si": 0.3, "Hf": 0.01, "Yb": 0.2, "Sr": 0.02}, "threshold_shift_V": -1.438, "largest_force_left_eV_per_angstrom": 0.645, "dopants": {"Sr": {"effective_coordination_number": 5.31, "oxygen_bond_angstrom": 2.601, "share_of_its_oxygens_on_Si": 0.69, "share_of_its_oxygens_on_Hf": 0.31}, "Yb": {"effective_coordination_number": 4.94, "oxygen_bond_angstrom": 2.194, "share_of_its_oxygens_on_Si": 0.46, "share_of_its_oxygens_on_Hf": 0.58}}, "Si_O_Si_bridges": 42, "oxygens_on_one_Si": 12, "O_O_bonds": 0}, "structure_from_the_learned_potentials": {"cell_angstrom": [10.5, 10.5, 29.0], "elements": "O Si O O Si O O O O O O O Si Si O O Si Si O O Si O O O O O O Si Si O Si Si O Si Si Si O Si O O O Si Si O O O O O Si Si O O Si Si O O O O O O Si O O O O Si O O O O Si O O O O Hf O O Hf O O O O O O O Hf O O O O O O Hf O O O O Hf O O O Hf Hf O O Hf Hf O O O O O O O O Hf O Hf O Hf Hf O Hf O Hf O Hf O Hf Hf O Hf O O Hf O Hf Hf O O Hf O Hf O O O O Yb Sr O Yb O O O Yb O Yb Yb O Sr O Yb", "tags": "1110101000100111000001001001111110110001010111110001001000010100101100101222221122111122212121221122121111222111111212221222212121112121222112111111111111111111111", "positions_angstrom": [[2.674, 5.246, 10.612], [0.634, 7.974, 11.027], [1.415, 0.489, 14.107], [10.174, 3.996, 5.293], [7.333, 1.9, 13.216], [6.128, 1.006, 5.77], [5.747, 0.985, 10.316], [4.032, 7.667, 8.394], [0.287, 7.834, 7.608], [8.171, 8.088, 7.958], [4.329, 0.237, 12.524], [9.475, 1.37, 5.684], [5.433, 10.312, 6.665], [3.303, 4.047, 9.654], [10.005, 8.269, 9.879], [0.004, 1.504, 10.587], [9.619, 8.668, 8.358], [2.504, 10.096, 6.926], [2.319, 4.42, 5.671], [2.261, 8.677, 6.124], [0.765, 8.012, 6.064], [7.221, 7.317, 10.088], [1.303, 0.606, 6.554], [10.314, 9.224, 5.453], [8.514, 9.955, 10.807], [5.412, 8.695, 6.347], [7.575, 3.194, 5.594], [1.715, 5.278, 11.959], [5.166, 10.272, 11.251], [4.701, 3.675, 10.402], [7.685, 8.535, 11.238], [8.928, 1.018, 10.724], [10.143, 4.04, 9.878], [4.936, 7.294, 7.09], [5.12, 3.739, 12.06], [0.716, 2.979, 10.55], [6.409, 2.52, 7.897], [6.594, 1.3, 8.958], [6.242, 6.45, 7.537], [2.124, 2.874, 9.751], [8.523, 5.543, 8.516], [2.263, 10.13, 15.284], [10.264, 0.127, 6.338], [8.095, 1.607, 9.485], [1.002, 3.748, 11.971], [2.637, 8.639, 14.794], [6.017, 2.356, 12.425], [6.331, 9.254, 11.807], [9.132, 2.937, 6.001], [0.816, 5.0, 5.925], [6.099, 10.469, 8.148], [2.077, 7.994, 10.298], [6.217, 2.586, 6.272], [9.75, 4.507, 8.39], [0.471, 6.361, 11.502], [9.269, 3.171, 7.605], [0.504, 5.069, 7.523], [4.152, 6.164, 6.213], [0.719, 6.55, 5.36], [4.299, 9.3, 10.337], [3.755, 4.588, 6.444], [6.072, 4.96, 12.403], [2.544, 9.824, 8.518], [3.454, 4.271, 8.008], [0.691, 6.673, 15.918], [7.463, 6.754, 8.53], [3.74, 3.498, 12.864], [8.603, 1.736, 12.156], [3.888, 0.28, 6.524], [4.923, 3.544, 5.945], [3.22, 8.653, 9.394], [9.679, 10.195, 7.8], [9.629, 0.983, 15.77], [2.685, 2.416, 21.687], [10.46, 2.408, 21.882], [4.09, 7.657, 22.177], [2.718, 0.659, 23.638], [7.969, 0.66, 23.639], [7.932, 1.956, 16.087], [0.974, 2.448, 17.855], [10.453, 5.904, 21.886], [7.963, 4.159, 23.653], [1.215, 4.368, 19.454], [8.415, 3.896, 16.556], [3.64, 0.544, 15.326], [9.367, 6.085, 18.158], [9.336, 4.155, 22.178], [2.713, 4.156, 23.648], [0.279, 0.653, 23.697], [9.361, 9.386, 17.924], [2.677, 5.902, 21.69], [3.474, 5.868, 17.817], [7.927, 5.902, 21.692], [7.916, 6.111, 19.494], [7.936, 2.418, 21.692], [10.46, 9.403, 21.878], [7.872, 7.023, 16.097], [3.99, 7.559, 20.016], [1.427, 2.407, 23.27], [7.966, 7.655, 23.643], [1.569, 7.748, 19.17], [5.525, 7.662, 23.707], [5.042, 7.454, 18.121], [0.087, 0.633, 17.713], [6.145, 2.756, 18.684], [8.688, 4.108, 19.854], [4.089, 4.159, 22.177], [6.678, 2.41, 23.274], [5.206, 9.407, 21.886], [4.22, 9.453, 18.162], [1.447, 10.107, 16.676], [6.09, 5.647, 18.7], [9.04, 7.682, 20.169], [6.66, 0.37, 19.49], [6.341, 0.804, 16.658], [0.275, 7.656, 23.702], [4.883, 4.182, 17.903], [5.529, 0.659, 23.7], [9.341, 7.653, 22.174], [5.522, 4.159, 23.706], [8.141, 9.413, 19.563], [4.095, 0.66, 22.174], [2.714, 7.655, 23.645], [6.673, 5.908, 23.278], [5.21, 2.411, 21.885], [7.766, 2.162, 19.652], [5.203, 5.91, 21.891], [2.671, 9.372, 19.553], [2.684, 9.406, 21.689], [2.418, 5.953, 19.586], [9.566, 7.639, 16.748], [8.868, 1.937, 18.006], [1.426, 9.403, 23.27], [9.036, 5.488, 13.846], [7.936, 9.406, 21.69], [2.368, 2.489, 19.425], [0.272, 4.154, 23.704], [9.346, 0.655, 22.172], [6.676, 9.407, 23.272], [3.86, 0.778, 20.04], [9.175, 0.646, 20.114], [1.422, 5.903, 23.274], [6.866, 8.014, 18.838], [5.093, 0.868, 18.258], [7.472, 0.52, 14.065], [4.766, 7.516, 16.184], [9.732, 8.686, 14.972], [0.432, 8.836, 12.352], [3.209, 1.604, 13.548], [8.284, 5.333, 11.672], [5.49, 4.367, 16.111], [9.822, 10.365, 13.89], [3.708, 2.395, 17.906], [7.651, 3.014, 14.321], [2.049, 5.886, 13.417], [2.804, 6.708, 15.472], [8.458, 7.724, 12.34], [9.985, 4.017, 18.024], [7.4, 5.151, 15.186], [1.41, 0.436, 19.333], [5.562, 9.523, 14.891], [3.75, 4.154, 19.972], [10.384, 7.021, 13.771]]}, "structure_after_r2SCAN": {"cell_angstrom": [10.5, 10.5, 29.0], "elements": "O Si O O Si O O O O O O O Si Si O O Si Si O O Si O O O O O O Si Si O Si Si O Si Si Si O Si O O O Si Si O O O O O Si Si O O Si Si O O O O O O Si O O O O Si O O O O Si O O O O Hf O O Hf O O O O O O O Hf O O O O O O Hf O O O O Hf O O O Hf Hf O O Hf Hf O O O O O O O O Hf O Hf O Hf Hf O Hf O Hf O Hf O Hf Hf O Hf O O Hf O Hf Hf O O Hf O Hf O O O O Yb Sr O Yb O O O Yb O Yb Yb O Sr O Yb", "tags": "1110101000100111000001001001111110110001010111110001001000010100101100101222221122111122212121221122121111222111111212221222212121112121222112111111111111111111111", "positions_angstrom": [[2.628, 5.216, 10.541], [0.647, 7.948, 10.99], [1.734, 0.534, 14.295], [10.174, 3.996, 5.293], [7.29, 1.948, 12.984], [6.128, 1.006, 5.77], [5.857, 0.958, 10.382], [4.032, 7.667, 8.394], [0.287, 7.834, 7.608], [8.171, 8.088, 7.958], [4.395, 0.101, 12.621], [9.475, 1.37, 5.684], [5.433, 10.312, 6.665], [3.272, 4.004, 9.631], [9.981, 8.302, 9.883], [-0.008, 1.461, 10.64], [9.619, 8.668, 8.358], [2.504, 10.096, 6.926], [2.319, 4.42, 5.671], [2.261, 8.677, 6.124], [0.765, 8.012, 6.064], [7.242, 7.307, 10.08], [1.303, 0.606, 6.554], [10.314, 9.224, 5.453], [8.532, 9.989, 10.939], [5.412, 8.695, 6.347], [7.575, 3.194, 5.594], [1.66, 5.249, 11.878], [5.195, 10.229, 11.296], [4.671, 3.646, 10.393], [7.73, 8.513, 11.252], [8.895, 1.037, 10.632], [10.132, 3.984, 9.852], [4.936, 7.294, 7.09], [4.995, 3.727, 12.073], [0.709, 2.933, 10.544], [6.409, 2.52, 7.897], [6.594, 1.3, 8.958], [6.242, 6.45, 7.537], [2.102, 2.823, 9.714], [8.523, 5.543, 8.516], [2.41, 10.057, 15.485], [10.264, 0.127, 6.338], [8.176, 1.408, 9.244], [0.95, 3.74, 11.934], [2.534, 8.568, 14.935], [5.743, 2.277, 12.554], [6.334, 9.156, 11.793], [9.132, 2.937, 6.001], [0.816, 5.0, 5.925], [6.099, 10.469, 8.148], [2.078, 7.944, 10.242], [6.217, 2.586, 6.272], [9.75, 4.507, 8.39], [0.421, 6.332, 11.399], [9.269, 3.171, 7.605], [0.504, 5.069, 7.523], [4.152, 6.164, 6.213], [0.719, 6.55, 5.36], [4.28, 9.364, 10.322], [3.755, 4.588, 6.444], [6.023, 4.893, 12.434], [2.544, 9.824, 8.518], [3.454, 4.271, 8.008], [0.601, 6.547, 15.734], [7.463, 6.754, 8.53], [3.574, 3.493, 12.805], [8.308, 2.121, 11.715], [3.888, 0.28, 6.524], [4.923, 3.544, 5.945], [3.225, 8.656, 9.395], [9.679, 10.195, 7.8], [9.694, 0.997, 15.591], [2.385, 2.422, 21.208], [10.16, 2.414, 21.402], [3.79, 7.663, 21.698], [2.418, 0.665, 23.159], [7.669, 0.666, 23.159], [7.945, 1.942, 15.772], [0.792, 2.425, 17.541], [10.153, 5.91, 21.407], [7.663, 4.165, 23.173], [1.01, 4.42, 19.041], [8.166, 3.933, 16.288], [3.871, 0.347, 15.634], [9.132, 6.06, 17.783], [9.036, 4.161, 21.698], [2.413, 4.162, 23.168], [-0.021, 0.659, 23.217], [9.174, 9.398, 17.578], [2.377, 5.908, 21.211], [3.265, 5.886, 17.393], [7.627, 5.908, 21.212], [7.669, 6.079, 19.082], [7.636, 2.424, 21.212], [10.16, 9.409, 21.399], [7.938, 7.139, 15.555], [3.674, 7.564, 19.578], [1.127, 2.413, 22.79], [7.666, 7.661, 23.163], [1.284, 7.766, 18.661], [5.225, 7.668, 23.228], [4.848, 7.441, 17.773], [-0.143, 0.65, 17.645], [5.909, 2.732, 18.166], [8.445, 4.104, 19.458], [3.789, 4.165, 21.697], [6.378, 2.416, 22.795], [4.906, 9.413, 21.406], [4.093, 9.392, 17.804], [1.562, 10.093, 16.898], [5.859, 5.621, 18.312], [8.763, 7.683, 19.719], [6.42, 0.362, 18.945], [6.404, 0.801, 16.237], [-0.025, 7.662, 23.223], [4.654, 4.177, 17.503], [5.229, 0.665, 23.22], [9.041, 7.659, 21.695], [5.222, 4.165, 23.226], [7.852, 9.403, 19.12], [3.795, 0.666, 21.694], [2.414, 7.661, 23.165], [6.373, 5.914, 22.798], [4.91, 2.417, 21.405], [7.464, 2.148, 19.199], [4.903, 5.916, 21.412], [2.392, 9.429, 18.991], [2.384, 9.412, 21.21], [2.157, 6.016, 19.136], [9.557, 7.622, 16.552], [8.725, 2.0, 17.679], [1.126, 9.409, 22.79], [8.974, 5.333, 13.643], [7.636, 9.412, 21.21], [2.197, 2.496, 19.027], [-0.028, 4.16, 23.224], [9.046, 0.661, 21.692], [6.376, 9.413, 22.792], [3.633, 0.811, 19.481], [8.918, 0.631, 19.632], [1.122, 5.909, 22.794], [6.69, 7.973, 18.336], [4.844, 0.853, 17.634], [7.717, 0.561, 13.709], [4.82, 7.386, 15.835], [9.905, 8.756, 14.867], [0.501, 8.826, 12.303], [3.638, 1.604, 13.835], [8.245, 5.2, 11.525], [5.173, 4.354, 15.672], [10.153, 10.389, 13.803], [3.482, 2.444, 17.435], [7.595, 3.053, 14.084], [1.999, 5.894, 13.298], [2.773, 6.556, 15.246], [8.476, 7.658, 12.333], [9.808, 4.03, 17.677], [7.217, 5.16, 14.869], [1.13, 0.53, 19.231], [6.146, 9.178, 14.734], [3.533, 4.166, 19.521], [10.247, 6.945, 13.681]]}, "run_times": ["melt and quench of 2 cells with the learned potential PET-MAD, 64 runs (163 atoms): 2,283 to 5,986 s each on 4 vCPUs (AMD EPYC, Intel Xeon).", "r²SCAN relaxation in VASP, 127 runs (163 atoms): 1,312 to 5,011 s each on 16 vCPUs (AMD EPYC, Intel Xeon).", "HSE06 single point in VASP, 4 runs (163 atoms): 970 to 1,998 s each on 16 vCPUs (AMD EPYC)."]}